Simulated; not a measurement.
{"formula": "Ba2ZnBiAs", "space_group": "Cmc2_1", "property": "plasma frequency and Fermi velocity", "method": {"name": "r²SCAN+rVV10", "program": "The DFT code and BoltzTraP2 26.3.1", "known_error": "In our tests on 28 metals, its plasma frequencies missed the measured ones by 13% in the median and were mostly too high, most of all in the magnets Fe and FeSn, at 1.7 and 2.6 times the measured."}, "caution": "Some of these results are doubtful; see the notes after them.", "values": {"plasma_frequency_eV": null, "rms_fermi_velocity_1e5_m_per_s": null, "resistivity_times_mean_free_path_1e-16_ohm_m2": null}, "structure": {"cell": {"a": 4.634, "b": 17.322, "c": 8.446}, "sites": [["Ba", "4a", 0, 0.0349, 0], ["Ba", "4a", 0, 0.225, 0.3626], ["Zn", "4a", 0, 0.4074, 0.1479], ["Bi", "4a", 0, 0.4266, 0.7958], ["As", "4a", 0, 0.1576, 0.7189]], "relaxed_in": "r²SCAN+rVV10", "starting_structure": "a calculated one from the Open Quantum Materials Database"}, "ground_state": {"method": "r²SCAN+rVV10", "program": "dft", "energy_above_hull_meV_per_atom": 62, "magnetic_order": "none"}, "notes_on_the_results": {"notes": ["BoltzTraP2 interpolated the bands from 14686 irreducible k-points. The sums over the Fermi surface are at 300 K, without spin–orbit coupling. The plasma frequency is Drude's, unscreened. All electrons are taken to have one mean free path λ, which isn't calculated. Correlations that make electrons heavier are left out. The figures below failed a check, so they are only a guide, and aren't given as values.", "The plasma frequency is 0.27 eV along a, 0.21 along b and 0.17 along c, with a root mean square of 0.22. The root-mean-square velocity is 2.85 × 10⁵ m/s. On their own k-mesh, these sums have 0.008 states per eV and atom at the Fermi level.", "The resistivity times λ is 2000 × 10⁻¹⁶ Ω m² along a, 3900 along b and 5600 along c, with a harmonic mean of 3200. A product of over 999 isn't given as a value, since it is only rough, and the k-mesh's noise can make it far too low.", "With under 0.02 states per eV and atom at the Fermi level the sums are unsure, since the k-meshes may miss or misjudge such small pockets of carriers. The valence and conduction bands overlap by next to nothing, if at all, so the number of carriers depends strongly on the temperature.", "A plasma frequency under 0.2 eV may be mostly the k-mesh's noise.", "The remaining notes are on the crystal's structure and ground state.", "The ground state's bands, in r²SCAN+rVV10, touch or overlap only slightly, and that functional can close a real gap."]}, "run_times": {"this_property": ["r²SCAN+rVV10 single point with band energies, 20 runs (10 atoms, 160 k-points): from 13 s (bands at 56 k-points) to 2.6 min (bands at 2,448 k-points) on 16 vCPUs (AMD EPYC), summing to 25 min.", "BoltzTraP2, band interpolation and Boltzmann transport, 5 runs (10 atoms, 4 bands): from 2 s (56 irreducible k-points) to 22 s (1,938 irreducible k-points) on 4 vCPUs (AMD EPYC), summing to 31 s.", "BoltzTraP2, band interpolation and Boltzmann transport, 2 runs (10 atoms, 4 bands): 1.8 min (5,449 irreducible k-points) and 15 min (14,686 irreducible k-points) on 32 vCPUs (AMD EPYC).", "Together these used 16 vCPU-hours."]}}